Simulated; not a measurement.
{"case": "Pt in place of Ti at the interface of TiC(111) on 4H-SiC(000-1)", "method": "The results below are calculated by density functional theory, and not measured. Each follows the name of its functional. The learned potential PET-MAD relaxed 34 starting structures. From its lowest, r²SCAN in our DFT code (PAW, 500 eV, Gaussian smearing of 0.1 eV) relaxed 4 to 0.02 eV/Å on a shifted 4×4 k-mesh, and gave the listed sites' values on 8×8. The slab has a dipole correction. Its two ends are held, at the distance that PET-MAD's relaxation or else the clean cell gave, unless r²SCAN's stress across it was over 0.3 GPa and so reset that. HSE06, also in our DFT code, ran on the whole cell at r²SCAN's structures. Its value is its difference from r²SCAN on 5×5, added to r²SCAN's. Taking that on 4×4 instead moves the energies and shifts that are given by up to 0.04 eV. For 2 of HSE06's sites our DFT code warned that a state with a gap or unpaired electrons might lie lower, which wasn't pursued. Band edges are the bulk crystal's in the same functional, placed in the cell by the potential at its atoms. For the lower density, only each region's lowest site, and any undistorted rival of a distorted one, were relaxed again by r²SCAN in a wider cell, with spin where they had it and values on 3×3. The meshes leave a change of under about 0.03 eV between the densities unresolved. A site has spin only where a moment is given. Nothing has spin–orbit coupling.", "check_against_measurements": "Too few measurements were found to check this method on compounds: r²SCAN missed 5 measured shifts of the barrier, all but one by hydrogen at an unknown density, by 0.06 eV (root mean square), against 0.14 eV for guessing no change. At contacts on Si and Ge the same method failed its checks of both segregation energies and shifts. No measurement tested a segregation or partition energy at a contact on a compound, which site is lowest, the barriers themselves, or any value in HSE06 or at the lower density.", "numerical_checks": "In 24 cases at contacts, r²SCAN single points in VASP came within 0.08 eV of our DFT code's for one segregation energy each and any shift, and a finer k-mesh moved those by up to 0.04 eV. A longer search found no lower site for that energy but for a form of Se in Si that only a dense sheet can take. A slab thinner by a fifth moved four dopants' energies at one contact by up to 0.07 eV from the semiconductor's interior and 0.13 eV from the metal's.", "limits": "This is one ordered interface at 0 K, with one dopant atom in each cell. It has no steps, dislocations, vacancies, clusters or second phases, which can dominate a real sample, and nothing tests whether so much of the dopant would dissolve.", "interface": "Calculated figures here are r²SCAN's, unless another method is named. TiC (rock salt, space group Fm-3m, with a = 4.33 Å before straining) is laid with its (111) face on 4H-SiC(000-1), and its [−1 0 1] direction along the semiconductor's [1 1 −2 0]. The semiconductor has r²SCAN's own lattice, and the contact is strained to fit it, by +0.6% both along that direction and across it. That leaves it under a mean tension of 2.2 GPa, which a relaxed film lacks. That stress lowers a dopant's energy inside the contact by about 0.07 eV for each 5 Å³ that it adds, and does the opposite for one that shrinks the crystal. This orientation was picked because it fits a small cell, and needn't be the one in which a real film grows. The 4H-SiC ends in a plane of 4 C. The next plane has 4 Ti, and the one over it 4 C. The bonds from the semiconductor to the contact, up to 1.2 times the sum of the covalent radii, are 12 C–Ti of 2.45 Å and 12 Si–Ti of 2.94 Å. The slab has 23 Å of the semiconductor under 16 Å of the contact. The contact's far face is held on the strained crystal's sites, and is bare. Hydrogen closes every bond of the semiconductor's far face. A thick or doped crystal would screen the semiconductor's polarisation, but this slab doesn't, so an electron's energy rises by 0.025 eV for each Å of depth. The learned potential PET-MAD searched over where the contact begins and how the two lie, and r²SCAN relaxed 3 of its lowest structures. The lowest of those was taken, with chemical potentials in the middle of their range. Short anneals with that potential then found no lower arrangement of the same atoms. The search may have missed a lower structure, and kept only abrupt ones, so any mixing or further reaction of the two crystals is left out. The structure wasn't compared with a measured one.", "definitions": "The segregation energy is that of the cell with Pt on the lowest site found at the interface, less that with it on the lowest found in one side's interior, both in place of Ti. It is negative where the dopant prefers the interface, which reaches from about 2.4 Å under the boundary to 3.9 Å over it. The boundary is the height at which 4H-SiC, below, meets TiC. The energies in sites count from that lowest site at the interface. Every cell is neutral and has one dopant, so in an interior too the dopants form a sheet. Its carriers can pass to the other side, 1 to 2 nm away, so that reference isn't a bulk crystal's at a set Fermi level. The shift is the doped cell's barrier for electrons less the clean cell's, from the electrostatic potential at the deep atoms of each side, so that it includes any band bending in the first 1 to 2 nm. The barrier for holes changes by as much the other way. A barrier lies between the Fermi level and a band edge of bulk 4H-SiC, and is negative where the Fermi level is in that band. Pt was also tried in place of Si, with DFT only where the potential put that near the lowest. Sites that replace different atoms are compared at the chemical potentials that the crystals SiC and TiC set. It wasn't tried in place of C or as an interstitial, where it may lie lower.", "warnings": ["Some of these results are doubtful; see the notes after them."], "dopant_density_in_1e14_per_cm2": 3.05, "segregation_energy_eV": {"from the interior of TiC": {"r2SCAN": -0.65, "HSE06": -0.67}}, "electron_barrier_shift_eV": {"r2SCAN": 0.96, "HSE06": 1.15}, "lowest_site_at_the_interface": {"relaxed_in": "r2SCAN", "place": "the first atomic layer of TiC", "sort": "in place of Ti", "height_over_the_boundary_A": 1.1, "neighbours": "6 C at 2.05 to 2.76 Å and 9 Ti at 2.80 to 3.10 Å", "replaces_atom": 55}, "barriers_eV": {"r2SCAN": {"clean": {"for electrons": 0.42, "for holes": 2.18}, "doped": {"for electrons": 1.38, "for holes": 1.22}}, "HSE06": {"clean": {"for electrons": 0.42, "for holes": 2.72}, "doped": {"for electrons": 1.57, "for holes": 1.57}}}, "at_a_lower_density_in_r2SCAN": {"dopant_density_in_1e14_per_cm2": 0.76, "segregation_energy_eV": {"from the interior of TiC": -1.22}, "electron_barrier_shift_eV": 0.3, "neighbours_at_the_interface": "6 C at 2.05 to 2.81 Å and 9 Ti at 2.76 to 3.06 Å"}, "sites": [{"relaxed_in": "r2SCAN", "place": "the second atomic layer of 4H-SiC", "sort": "in place of Si", "height_over_the_boundary_A": -1.4, "neighbours": "4 C at 2.06 to 2.11 Å and 3 Ti at 2.79 to 2.80 Å", "replaces_atom": 51, "counts_as_the_interface": true, "energy_eV": {"r2SCAN": 0.07}, "electron_barrier_shift_eV": {"r2SCAN": 1.2}}, {"relaxed_in": "r2SCAN", "place": "the first atomic layer of TiC", "sort": "in place of Ti", "height_over_the_boundary_A": 1.1, "neighbours": "6 C at 2.05 to 2.76 Å and 9 Ti at 2.80 to 3.10 Å", "replaces_atom": 55, "counts_as_the_interface": true, "energy_eV": {"r2SCAN": 0.0, "HSE06": 0.0}, "electron_barrier_shift_eV": {"r2SCAN": 0.96, "HSE06": 1.15}}, {"relaxed_in": "r2SCAN", "place": "the third atomic layer of TiC", "sort": "in place of Ti", "height_over_the_boundary_A": 3.2, "neighbours": "6 C at 2.19 to 2.23 Å and 12 Ti at 2.95 to 3.09 Å", "replaces_atom": 57, "counts_as_the_interface": true, "energy_eV": {"r2SCAN": 0.85}, "electron_barrier_shift_eV": {"r2SCAN": 0.11}}, {"relaxed_in": "r2SCAN", "place": "the interior of TiC", "sort": "in place of Ti", "height_over_the_boundary_A": 8.2, "neighbours": "6 C at 2.19 to 2.20 Å and 12 Ti at 3.03 to 3.10 Å", "replaces_atom": 106, "counts_as_the_interface": false, "energy_eV": {"r2SCAN": 0.65, "HSE06": 0.67}}], "change_in_an_electrons_potential_energy": {"about": "In r²SCAN, with the dopant on that lowest site: the median over the other atoms in slices of 4 Å, against the deep atoms of 4H-SiC.", "height_over_the_boundary_A": [-24, -22, -18, -15, -10, -5, -2, 2, 6, 10, 14, 17], "eV": [0.0, 0.0, 0.0, 0.0, 0.0, 0.0, -0.05, -1.01, -1.0, -0.98, -0.94, -0.92]}, "structures": {"about": "Cartesian positions in Å, both relaxed in r²SCAN. The doped one has the lowest site at the interface, and began from PET-MAD's relaxed structure. Atoms count from 1.", "cell": [[6.1552, 0.0, 0.0], [3.0776, 5.3306, 0.0], [0.0, 0.0, 55.5442]], "boundary_z": 32.15, "held_atoms": [6, 7, 14, 15, 22, 23, 30, 31, 33, 34, 35, 36, 118, 119, 125, 126, 132, 133, 139, 140], "clean": ["Si 9.221 5.322 15.537", "C 9.221 5.321 13.645", "Si 4.604 0.879 13.018", "C 4.604 0.879 11.133", "Si 3.065 1.767 10.498", "C 3.064 1.767 8.605", "Si 4.603 0.878 7.989", "C 4.605 0.880 16.171", "Si 7.683 2.657 15.537", "C 7.682 2.656 13.645", "Si 6.143 3.545 13.018", "C 6.142 3.544 11.133", "Si 4.604 4.432 10.498", "C 4.603 4.432 8.604", "Si 6.142 3.543 7.989", "C 6.144 3.545 16.171", "Si 6.144 5.322 15.537", "C 6.143 5.321 13.645", "Si 1.527 0.879 13.018", "C 1.526 0.879 11.133", "Si 6.142 1.767 10.498", "C 6.142 1.767 8.605", "Si 1.525 0.878 7.989", "C 1.528 0.880 16.171", "Si 4.605 2.657 15.537", "C 4.604 2.656 13.645", "Si 3.065 3.545 13.018", "C 3.065 3.544 11.133", "Si 7.681 4.432 10.498", "C 7.681 4.432 8.604", "Si 3.064 3.543 7.989", "C 3.066 3.545 16.171", "H 4.603 0.879 6.500", "H 6.142 3.544 6.500", "H 1.525 0.878 6.500", "H 3.064 3.544 6.500", "C 3.067 1.769 18.684", "Si 4.606 0.880 18.057", "C 4.606 4.434 18.684", "Si 6.145 3.545 18.056", "C 6.145 1.769 18.684", "Si 1.528 0.880 18.056", "C 7.683 4.434 18.684", "Si 3.067 3.545 18.057", "Si 9.224 5.324 25.614", "C 9.223 5.323 23.723", "Si 4.607 0.881 23.095", "C 4.606 0.881 21.210", "Si 3.068 1.769 20.576", "C 4.610 0.883 31.307", "Si 3.072 1.772 30.651", "C 3.070 1.770 28.759", "Si 4.608 0.882 28.135", "C 4.608 0.882 26.249", "Ti 7.701 2.667 32.985", "C 3.080 1.777 34.070", "Ti 6.160 3.555 35.390", "C 7.698 2.666 36.597", "Ti 4.620 4.443 37.843", "Si 7.685 2.658 25.614", "C 7.685 2.658 23.723", "Si 6.146 3.546 23.095", "C 6.145 3.546 21.210", "Si 4.606 4.434 20.576", "C 6.149 3.548 31.307", "Si 4.611 4.437 30.651", "C 4.608 4.436 28.759", "Si 6.147 3.547 28.135", "C 6.147 3.547 26.249", "Ti 9.239 5.333 32.985", "C 4.619 4.442 34.070", "Ti 4.621 0.890 35.390", "C 9.237 5.331 36.598", "Ti 3.081 1.778 37.843", "Si 6.146 5.324 25.614", "C 6.146 5.323 23.723", "Si 1.529 0.881 23.095", "C 1.529 0.881 21.210", "Si 6.145 1.769 20.576", "C 1.532 0.883 31.308", "Si 6.150 1.772 30.651", "C 6.147 1.770 28.759", "Si 1.531 0.882 28.135", "C 1.530 0.882 26.249", "Ti 4.623 2.668 32.985", "C 6.158 1.777 34.070", "Ti 3.082 3.555 35.390", "C 4.620 2.666 36.597", "Ti 7.697 4.443 37.843", "Si 4.608 2.658 25.614", "C 4.607 2.658 23.723", "Si 3.068 3.546 23.095", "C 3.068 3.546 21.210", "Si 7.684 4.434 20.576", "C 3.071 3.548 31.308", "Si 7.689 4.437 30.651", "C 7.686 4.436 28.759", "Si 3.070 3.547 28.135", "C 3.069 3.547 26.249", "Ti 6.162 5.333 32.985", "C 7.697 4.442 34.070", "Ti 1.543 0.890 35.390", "C 6.159 5.331 36.597", "Ti 6.159 1.778 37.843", "C 1.540 0.888 39.093", "Ti 4.616 2.664 40.321", "C 3.079 3.554 39.093", "Ti 6.155 5.329 40.321", "C 4.618 0.888 39.093", "Ti 7.694 2.664 40.321", "C 6.157 3.554 39.093", "Ti 9.232 5.329 40.321", "C 6.152 1.774 41.585", "Ti 3.070 3.548 42.807", "C 4.608 2.660 44.081", "Ti 7.678 4.432 45.299", "C 3.065 3.546 46.578", "Ti 6.136 5.319 47.799", "C 7.675 4.431 49.044", "C 7.691 4.440 41.585", "Ti 1.531 0.883 42.807", "C 6.147 5.325 44.081", "Ti 6.139 1.767 45.299", "C 1.526 0.881 46.578", "Ti 4.597 2.654 47.799", "C 6.136 1.766 49.044", "C 3.075 1.774 41.585", "Ti 6.147 3.548 42.807", "C 7.685 2.660 44.081", "Ti 4.600 4.432 45.299", "C 6.142 3.546 46.578", "Ti 9.214 5.319 47.799", "C 4.597 4.431 49.044", "C 4.614 4.440 41.585", "Ti 4.608 0.883 42.807", "C 9.224 5.325 44.081", "Ti 3.061 1.767 45.299", "C 4.604 0.881 46.577", "Ti 7.675 2.654 47.799", "C 3.059 1.766 49.044"], "doped": ["Si 9.225 5.323 15.407", "C 9.223 5.322 13.517", "Si 4.606 0.880 12.889", "C 4.605 0.879 11.005", "Si 3.066 1.767 10.370", "C 3.064 1.767 8.478", "Si 4.603 0.878 7.863", "C 4.609 0.881 16.042", "Si 7.686 2.658 15.407", "C 7.684 2.657 13.517", "Si 6.145 3.545 12.889", "C 6.144 3.544 11.005", "Si 4.605 4.433 10.370", "C 4.603 4.432 8.478", "Si 6.142 3.544 7.862", "C 6.148 3.546 16.042", "Si 6.147 5.323 15.407", "C 6.146 5.322 13.517", "Si 1.529 0.880 12.889", "C 1.527 0.879 11.005", "Si 6.144 1.768 10.370", "C 6.142 1.767 8.478", "Si 1.525 0.878 7.862", "C 1.531 0.881 16.042", "Si 4.608 2.658 15.407", "C 4.607 2.657 13.517", "Si 3.068 3.545 12.889", "C 3.066 3.544 11.005", "Si 7.682 4.433 10.371", "C 7.681 4.432 8.478", "Si 3.064 3.543 7.863", "C 3.070 3.546 16.042", "H 4.603 0.879 6.374", "H 6.142 3.544 6.374", "H 1.525 0.879 6.374", "H 3.064 3.544 6.373", "C 3.072 1.770 18.554", "Si 4.610 0.882 17.926", "C 4.611 4.436 18.553", "Si 6.149 3.547 17.926", "C 6.149 1.770 18.553", "Si 1.533 0.882 17.926", "C 7.688 4.436 18.554", "Si 3.072 3.547 17.926", "Si 9.232 5.327 25.484", "C 9.231 5.326 23.592", "Si 4.614 0.884 22.964", "C 4.613 0.883 21.079", "Si 3.074 1.771 20.445", "C 4.620 0.888 31.259", "Si 3.061 1.786 30.542", "C 3.084 1.772 28.640", "Si 4.618 0.886 28.009", "C 4.616 0.885 26.121", "Pt 7.686 2.661 33.217", "C 3.154 1.727 34.059", "Ti 6.144 3.558 35.378", "C 7.692 2.665 36.563", "Ti 4.617 4.443 37.853", "Si 7.694 2.661 25.474", "C 7.692 2.661 23.585", "Si 6.153 3.549 22.963", "C 6.151 3.548 21.078", "Si 4.612 4.436 20.443", "C 6.128 3.570 31.141", "Si 4.620 4.440 30.451", "C 4.619 4.439 28.577", "Si 6.159 3.550 27.999", "C 6.160 3.547 26.114", "Ti 9.219 5.327 32.907", "C 4.613 4.440 34.026", "Ti 4.615 0.888 35.361", "C 9.239 5.323 36.588", "Ti 3.078 1.778 37.848", "Si 6.155 5.327 25.484", "C 6.153 5.326 23.592", "Si 1.536 0.883 22.963", "C 1.535 0.882 21.078", "Si 6.151 1.771 20.445", "C 1.542 0.851 31.140", "Si 6.178 1.787 30.544", "C 6.152 1.772 28.641", "Si 1.540 0.888 27.999", "C 1.539 0.890 26.114", "Ti 4.605 2.655 32.906", "C 6.067 1.726 34.056", "Ti 3.085 3.558 35.379", "C 4.613 2.675 36.589", "Ti 7.695 4.443 37.848", "Si 4.616 2.661 25.484", "C 4.614 2.661 23.592", "Si 3.076 3.549 22.963", "C 3.074 3.548 21.078", "Si 7.690 4.436 20.445", "C 3.112 3.570 31.141", "Si 7.697 4.418 30.543", "C 7.696 4.445 28.641", "Si 3.078 3.550 27.999", "C 3.072 3.547 26.114", "Ti 6.153 5.330 32.905", "C 7.690 4.534 34.059", "Ti 1.537 0.877 35.378", "C 6.142 5.323 36.588", "Ti 6.155 1.778 37.848", "C 1.534 0.890 39.086", "Ti 4.615 2.664 40.328", "C 3.071 3.551 39.084", "Ti 6.154 5.331 40.329", "C 4.613 0.888 39.080", "Ti 7.691 2.665 40.331", "C 6.153 3.550 39.087", "Ti 9.230 5.331 40.328", "C 6.149 1.774 41.579", "Ti 3.070 3.550 42.813", "C 4.605 2.659 44.080", "Ti 7.678 4.432 45.301", "C 3.065 3.547 46.576", "Ti 6.136 5.320 47.799", "C 7.675 4.431 49.044", "C 7.687 4.439 41.583", "Ti 1.530 0.883 42.812", "C 6.145 5.326 44.078", "Ti 6.140 1.769 45.300", "C 1.525 0.881 46.579", "Ti 4.597 2.654 47.799", "C 6.136 1.766 49.044", "C 3.071 1.773 41.583", "Ti 6.145 3.551 42.812", "C 7.684 2.660 44.082", "Ti 4.600 4.433 45.303", "C 6.141 3.546 46.579", "Ti 9.214 5.320 47.799", "C 4.597 4.431 49.044", "C 4.611 4.440 41.583", "Ti 4.607 0.884 42.815", "C 9.221 5.325 44.080", "Ti 3.061 1.769 45.301", "C 4.603 0.881 46.581", "Ti 7.675 2.654 47.799", "C 3.059 1.766 49.044"]}, "notes_on_the_results": {"warnings": ["The clean cell has a built-in field, so its band edges are followed to the boundary, and in r²SCAN its barriers change by 0.02 eV for each Å by which that is placed differently.", "In r²SCAN the segregation energy from TiC changes by −0.57 eV at the lower density, so the main value isn't a lone dopant's."]}, "run_times": ["r²SCAN relaxation in our DFT code, 6 runs (140 atoms): 106 to 216 s each on 16 vCPUs (AMD EPYC).", "search of the dopant's sites with the learned potential PET-MAD (140 atoms): 170 s on 16 vCPUs (AMD EPYC).", "r²SCAN single point in our DFT code, 13 runs (2 to 140 atoms): 7 to 476 s each on 16 vCPUs (AMD EPYC).", "HSE06 single point in our DFT code, 6 runs (140 atoms): 245 to 395 s each on 32 vCPUs (AMD EPYC).", "r²SCAN relaxation in our DFT code, 3 runs (560 atoms): 181 to 743 s each on 32 vCPUs (AMD EPYC).", "r²SCAN single point in our DFT code, 3 runs (560 atoms): 313 to 731 s each on 32 vCPUs (AMD EPYC).", "r²SCAN band edges of a bulk crystal in our DFT code, 2 runs (8 atoms): 7 s each on 16 vCPUs (AMD EPYC).", "HSE06 band edges of a bulk crystal in our DFT code (8 atoms): 13 s on 16 vCPUs (AMD EPYC)."]}